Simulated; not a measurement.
{"formula": "MgPtO2", "space_group": "Cmmm", "property": "optical response and colour of a metal", "method": {"name": "r²SCAN", "program": "dft", "known_error": "In our tests on 21 metals, its reflectance near 633 nm missed the measured one by 4 percentage points in the median, but by 19 to 28 in copper, TiN and AuAl₂, and in an earlier test by 38 in VN."}, "notes": ["The spectrum is that of independent particles, without local fields or spin–orbit coupling. The free electrons' damping isn't calculated, but taken as 0.1 eV. The transitions between bands are smeared by 0.1 eV, and their lifetimes, which would smooth peaks and dips, are left out.", "These are the figures of the magnetic order that is given, and can change much with that order. The plasma energy and colour can be far off if the moments are false.", "The lowest plasmon is taken as the first energy at which ε₁ rises through zero with an ε₂ under 2, or under 5 if that zero is sharp. The strongest peak of energy loss can lie far higher.", "The remaining notes are on the crystal's structure and ground state.", "Without a U, r²SCAN can turn an insulating oxide or halide with moments into a metal.", "r²SCAN can give a metal moments that are too large, or that the real one lacks, and can choose the wrong order."], "caution": "The crystal's structure or ground state is in some doubt; see the notes after the results.", "structure": {"cell": {"a": 5.37, "b": 11.273, "c": 2.966}, "sites": [["Mg", "4e", 0.25, 0.25, 0], ["Pt", "2c", 0.5, 0, 0.5], ["Pt", "2d", 0, 0, 0.5], ["O", "4i", 0, 0.1176, 0], ["O", "4j", 0, 0.3186, 0.5]], "relaxed_in": "r²SCAN", "starting_structure": "a calculated one from the Alexandria database"}, "values": {"unscreened_plasma_energy_of_free_electrons_eV": 4.87, "least_unscreened_plasma_energy_over_polarisations_eV": 0.5, "polarisation_of_plasmon_and_onset": "along a", "lowest_plasmon_eV": 4.18, "interband_onset_eV": null, "width_of_clear_window_above_plasmon_eV": 0.59, "reflectance_percent": {"450 nm": 36, "550 nm": 50, "633 nm": 62, "650 nm": 63}, "permittivity_at_633_nm": {"ε1": -4.0, "ε2": 4.8}, "interband_ε2": {"0.5 eV": 4.1, "0.75 eV": 7.9, "1 eV": 12, "1.25 eV": 8.9, "1.5 eV": 5.0, "2 eV": 4.0, "3 eV": 1.2, "5 eV": 1.9}, "plasmonic_quality_−ε1/ε2_at_633_nm": 0.85, "colour_CIELAB": {"L*": 76, "a*": 4, "b*": 15, "C*": 16}, "sunlight_absorbed_by_an_opaque_piece_percent": 44, "daylight_through_a_10_nm_film_percent": 65, "width_of_hyperbolic_range_eV": 1.86, "absorption_of_a_small_sphere_in_water_um2_per_um3": {"400 to 700 nm": 35, "700 to 1350 nm": 5.3}, "mean_interband_ε2_from_800_to_2500_nm": 8.1}, "ground_state": {"method": "r²SCAN", "program": "dft", "energy_above_hull_meV_per_atom": 89, "magnetic_order": "ferromagnetic", "kind_of_order_is_decided_in_this_method": false}, "notes_on_the_results": {"notes": ["A reflectance is a flat surface's at normal incidence, and the colour is that of its mirror reflection in daylight. They and ε are means over polarisations. The film is free-standing, and the sunlight is AM1.5G. The sphere is far smaller than the wavelength, and a value for a range is a mean over photon energy.", "The crystal is so anisotropic that the film is calculated from the whole tensor of ε, and not from its mean. The film's value is the daylight that passes through flat grains which are much wider than the wavelength, averaged over all their orientations, for unpolarised light that falls face on. A single crystal 10 nm thick would pass 51 to 80%, depending on its orientation. A film whose grains are far smaller than its thickness would pass 62%, by Bruggeman's effective medium. We haven't tested either model of the grains against a measured film, and grains of a size between them can give a value outside both.", "The free electrons' plasma energy is 4.87 eV (6.9 along a, 0.5 along b and 4.9 along c). The plasmon is given for light polarised along a, where the crystal conducts best. With the transitions between bands, the lowest plasmon lies at 4.18 eV, where that polarisation's ε₁ rises through zero and ε₂, with the free electrons' part, is 0.65. By axis, the lowest plasmons are: 4.18 eV along a, none under 8 eV (a zero at 0.14 eV is too damped) along b and 2.53 eV along c.", "Up to 8 eV, the mean ε₂ of the transitions between bands has local peaks of 12 at 1.0 eV, 2.3 at 3.8 eV and 5.9 at 7.1 eV. For light polarised along a, the ε₂ of the transitions between bands is already over 1 at 0.3 eV, the lowest energy that is looked at, so no onset is given. But it falls under 1 higher up. Counting only energies below 5 eV, it stays there longest from 3.02 eV, and that stretch ends at 4.77 eV. It stays under 1 from the plasmon up to 4.77 eV, which is a clear window of 0.59 eV.", "At 633 nm, by axis, ε is −15 + 4.7i along a, 6.2 + 7.6i along b and −3.7 + 2.0i along c. Depending on the polarisation, it reflects 86% along a, 31% along b and 68% along c, a contrast of 55 points.", "Between 0.5 and 5 eV, a small sphere of it in water absorbs with its most prominent peak at 3.18 eV, where its cross-section for each volume is 128 μm² per μm³ and ε is −3.4 + 0.92i for the polarisation that absorbs most. The sphere's plasmon needs ε₁ near −3.5 and a small ε₂.", "From 2.09 eV to 3.95 eV the crystal is hyperbolic: ε₁ is negative for one polarisation and positive for another, and in both larger in size than ε₂. The loss matters least at 2.48 eV, where ε is −8.0 + 2.0i along a, 5.7 + 1.4i along b and −0.25 + 1.3i along c. Its lower end is set by the positive ε₁, and just beyond it ε is 2.9 + 3.0i along b. Its upper end is set by the negative ε₁, and just beyond it ε is −0.60 + 0.60i along a. The next widest such range is from 0.30 to 1.93 eV.", "The remaining notes are on the crystal's structure and ground state.", "The moments vanish in a run with spin–orbit coupling, so the magnetic order that is given may exist only without it."]}, "run_times": {"this_property": ["r²SCAN single point with independent-particle optics (8 atoms, 1,120 k-points, 560-point k-mesh for the optics, 81 bands, k·p interpolation between the k-points, spin-polarised): 64 s on 16 vCPUs (AMD EPYC)."]}}